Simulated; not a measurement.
{"step": "Hf(NH2)Br* → HfBr* + NH2*", "face": "HfN(100)", "about": "Part of a network of reactions for the thermal atomic layer deposition of HfN on itself. The slab was cut from the crystal at rev-vdW-DF2's lattice (a = 4.529 Å), and is 6.9 Å thick, with its lowest 50% of atoms held and Hf and N outermost. In rev-vdW-DF2 it had the lowest surface energy of 6 endings with the film's own formula, of 6 low-index faces that aren't polar, each in its smallest cell. In rev-vdW-DF2's tests of this slab with Cl, CO and an adatom, a finer k-mesh than the energies' moved an energy of adsorption by up to 0.02 eV (1.1%), a wider cell (where the site was the same) by 0.01 eV (0.6%), and more held layers by 0.07 eV (3.0%), where the percentages are of those energies' mean size. Its low work function can bring the program's warning of density in the vacuum, but 7.5 Å more vacuum moved the energies of NH₃, NH₂ and Br by at most 0.001 eV (0.1% of their binding). Vibrations are taken on a rigid slab, so by the reduced mass the stretch of a bond to one of its N, other than H's, can be a quarter or more too low.", "method": "Plane-wave PAW DFT in our DFT code. rev-vdW-DF2 made the structures and vibrations, from starts that learned potentials proposed, and r²SCAN+rVV10, optB88-vdW and RPBE are single points on those structures. optB88-vdW is close kin to rev-vdW-DF2, so their agreement shows little, and RPBE has no dispersion, so it binds large fragments too weakly. A star marks what is adsorbed. Each fragment is alone in its cell on a clean face, where a film that grows is crowded and rough. Energies are electronic, with no zero-point energy unless they say so. The slab is Hf40N40, with its lowest 40 atoms held, in a cell of 1.03 nm² by 22.5 Å, with a dipole correction. Its k-mesh is 2×2 shifted for structures and 3×3 for energies, which are extrapolated from a Gaussian smearing of 0.2 eV. Each energy had a search for lower electronic states. rev-vdW-DF2's also tested for a magnet, and the other methods have spin only where it found one. Wavenumbers are with the slab held still, so by the reduced mass the stretch of a bond to one of its atoms is too low, by up to about half where that atom is much the lighter. Reactants and products are each at their lowest found, and apart, from runs that aren't among those timed here. Atoms count as bonded within 1.22 times the sum of their covalent radii plus 0.1 Å, and hollows of different stacking aren't told apart.", "search": "The learned potential PET-MAD began 18 scans and 40 guesses with the bonds half made, and refined the lowest, which it also tried at 24 other places. Another learned potential climbed from 32 copies of the lowest tops. DFT tried 2 of the lowest paths, and a lower one may exist. Moves between sites and conformers are taken to be faster than the step. One calculator jumped between all these structures, which is the likely cause of any warning on its trajectory's energy.", "known_errors": ["Against 15 barriers of small molecules on Ru, Rh, Ir and NiAl, derived from measurements (three are those of functionals that match molecular beams, one of them RPBE), the mean absolute error was 0.41 eV (46% of the mean size) in rev-vdW-DF2, 0.50 (55%) in r²SCAN+rVV10, 0.35 (39%) in optB88-vdW and 0.16 (18%) in RPBE. On average rev-vdW-DF2 put the 7 from the gas 0.56 eV (77%) too low, the 5 splittings on the surface 0.29 eV (31%) too low and the 3 recombinations 0.28 eV (22%) too high. In rev-vdW-DF2, 29 differences between them of over 0.2 eV (0.87 on average) were 58% off, and 86% had the right sign. So rev-vdW-DF2 missed our pass mark (0.2 eV and 25%, with differences under 50% off and 85% right in sign). RPBE met it. Trends between faces are barely tested. No measured case had a halogen, a precursor or a large ligand, or was on Mo or a silicide.", "In all 26 whole reactions that were checked against tabulated enthalpies (of metal halides, carbonyls and RuO₄), all four methods put the way from the gaseous precursor to the film too far uphill, by a mean 1.6 to 1.9 eV a molecule (47% to 57% of the mean size). Their spread doesn't show this error, and how it's shared among the steps is unknown.", "A random 162 steps were searched again on PET-MAD alone, about three times as hard and from another seed. In rev-vdW-DF2 its top was over 0.1 eV lower (about 14% of a typical barrier) in 24, and that much higher in 11. Only 10 of the lower ones were converged saddles that lead to the products, and those were at most 0.5 eV lower.", "As a test of the program alone, VASP made r²SCAN+rVV10 single points on the same structures for 1099 steps of smaller fragments without spin. Its barriers differed from our DFT code's by a mean 0.004 eV (0.6% of their mean size), and by at most 0.03."], "outcome": "The top is a saddle that was converged on DFT's forces, with a negative curvature along its mode. DFT relaxations from its two sides gave the structures before and after it. Those could stop at 0.05 eV/Å, so either may be a shelf and no true minimum.", "top_above_the_reactants_eV": {"rev-vdW-DF2": 1.56, "r²SCAN+rVV10": 1.64, "optB88-vdW": 1.52, "RPBE": 1.57, "range": "0.12 eV, 8% of their mean size (0.12 eV without RPBE)"}, "reaction_energy_eV": {"rev-vdW-DF2": 1.46, "r²SCAN+rVV10": 1.34, "optB88-vdW": 1.4, "RPBE": 1.38, "range": "0.12 eV, 9% of their mean size (0.12 eV without RPBE)", "signs": "agree"}, "rates": {"about": "By transition-state theory, at kT/h over the highest in free energy of the top and the two sides, with no tunnelling, diffusion or count of equivalent paths. Where two fragments meet, a constant is per site, and is to be multiplied by both coverages. The adsorbate's atoms vibrate harmonically on a rigid slab, with imaginary modes and those under 50 cm⁻¹ raised to that, which understates the entropy of what is loosely bound.", "°C": [200, 300, 400], "forward": {"rev-vdW-DF2_zero_point_change_to_the_top_eV": -0.01, "rev-vdW-DF2_prefactor_over_the_top_at_300_°C_per_s": "5.3e+12", "log10_rate_constant_per_s": {"rev-vdW-DF2": [-3.8, -0.9, 1.1], "r²SCAN+rVV10": [-4.7, -1.7, 0.5], "optB88-vdW": [-3.4, -0.6, 1.4], "RPBE": [-3.9, -1.0, 1.0], "range": [1.3, 1.1, 0.9], "range_without_RPBE": [1.3, 1.1, 0.9]}}, "backward": {"rev-vdW-DF2_zero_point_change_to_the_top_eV": -0.02, "rev-vdW-DF2_prefactor_over_the_top_at_300_°C_per_s": "5.2e+12", "log10_rate_constant_per_s": {"rev-vdW-DF2": [11.9, 12.0, 12.2], "r²SCAN+rVV10": [9.7, 10.2, 10.6], "optB88-vdW": [11.6, 11.8, 12.0], "RPBE": [11.0, 11.3, 11.5], "range": [2.2, 1.8, 1.6], "range_without_RPBE": [2.2, 1.8, 1.6]}}}, "in_rev-vdW-DF2": {"apart": {"Hf(NH2)Br*": "Hf to 4 Hf and 1 N; Br to 1 Hf; N to 1 Hf", "HfBr*": "Hf to 4 Hf and 1 N; Br to 1 Hf", "NH2*": "N to 2 Hf"}, "along_the_path": {"before": {"eV_against_the_top_on_the_structures_mesh": -1.53, "parting_Hf1–N3_Å": 2.15, "bonded": "Hf to 4 Hf and 1 N; Br to 1 Hf; N to 1 Hf"}, "top": {"eV_against_the_top_on_the_structures_mesh": 0.0, "parting_Hf1–N3_Å": 3.22, "bonded": "Hf to 4 Hf and 1 N; Br to 1 Hf; N to 2 Hf"}, "after": {"eV_against_the_top_on_the_structures_mesh": -0.06, "parting_Hf1–N3_Å": 3.76, "bonded": "Hf to 4 Hf and 1 N; Br to 1 Hf; N to 2 Hf"}}, "at_the_top": {"bonds_to_the_slab_Å": {"Hf1–N(s)": [2.1], "Hf1–Hf(s)": [3.04, 3.04, 3.15, 3.15], "Br2–Hf(s)": [2.83], "N3–Hf(s)": [2.29, 2.57]}, "own_bonds_Å": {"Hf1–Br2": 2.6, "N3–H4": 1.03, "N3–H5": 1.03}, "bader_charge_e": -0.65, "bader_charges_e": {"Hf1": 0.71, "Br2": -0.68, "N3": -1.28, "H4": 0.31, "H5": 0.3}, "work_function_eV": {"clean": 2.87, "with_it": 3.08}, "d_band_centre_of_the_bonded_atoms_when_clean_eV": 1.44, "largest_move_of_a_slab_atom_Å": 0.21, "wavenumbers_cm-1": "133i 46 58 79 94 144 187 209 381 539 654 720 1474 3301 3401", "structure_Å": "Hf1 0.00 0.00 2.05; Br2 2.27 -1.02 2.82; N3 -3.17 0.56 1.88; H4 -3.44 1.29 2.56; H5 -3.01 -0.30 2.41; Hf(s) -1.97 1.10 0.00; Hf(s) -0.91 -2.00 -0.05; Hf(s) 1.10 2.12 -0.01; Hf(s) 2.18 -0.94 -0.01; N(s) 0.09 0.06 -0.05; Hf(s) -4.86 0.10 0.00"}}, "run_times": ["a search for a fragment's poses with the learned potential PET-MAD (85 atoms): 452 s on 16 vCPUs (AMD EPYC).", "a search for a step's saddles with the learned potential PET-MAD (85 atoms): 605 s on 16 vCPUs (AMD EPYC).", "rev-vdW-DF2 search for a saddle and its ends in our DFT code, with the learned potential PET-MAD choosing the steps (85 atoms): 1,280 s on 16 vCPUs (Intel Xeon).", "rev-vdW-DF2 relaxation of a slab in our DFT code (80 atoms): 41 s on 16 vCPUs (AMD EPYC).", "rev-vdW-DF2 single point on a slab in our DFT code, with a search for lower electronic states, 3 runs (80 to 85 atoms): 29 to 1,948 s each on 16 vCPUs (AMD EPYC, Intel Xeon).", "r²SCAN+rVV10 single point on a slab in our DFT code, with a search for lower electronic states, 2 runs (80 to 85 atoms): 379 to 399 s each on 16 vCPUs (AMD EPYC, Intel Xeon).", "optB88-vdW single point on a slab in our DFT code, with a search for lower electronic states, 2 runs (80 to 85 atoms): 164 to 189 s each on 16 vCPUs (Intel Xeon).", "RPBE single point on a slab in our DFT code, with a search for lower electronic states, 2 runs (80 to 85 atoms): 51 to 79 s each on 16 vCPUs (AMD EPYC).", "searches for saddles and their ends with a learned potential, and not DFT (85 atoms): 32 s on one shared H100.", "rev-vdW-DF2 force constants of an adsorbate by finite differences in our DFT code (85 atoms): 1,252 s on 16 vCPUs (Intel Xeon)."]}